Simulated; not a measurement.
{"material": "amorphous Ta₆₆Nb₂₃Ti₁₁ oxide", "family": "optical oxide films and glasses", "design": {"base": "Ta", "second": "Nb", "second_percent": 23, "third": "Ti", "third_percent": 11, "fourth": null, "fourth_percent": 0}, "nominal_atomic_percent": {"Nb": 6.68, "O": 70.97, "Ta": 19.16, "Ti": 3.19}, "method": "One cell of this glass, which learned potentials quenched from the melt and DFT then relaxed. One cell's values scatter about the glass's. Springs kept the hot anions from pairing. So fast a quench leaves more disorder than a real glass has, and the composition may really crystallise or unmix. VASP then calculated the cells in r²SCAN+rVV10 at one k-point, without spin. A cell counts as relaxed if no force is over 0.15 eV/Å. A learned potential proposes how the ions follow a strain or a field, and directions in which it slides are pinned. That can leave one cell's modulus a fifth too high. The moduli are Voigt's averages, an upper bound. Neighbours are counted within 1.32 times the cation's usual distance to its three nearest anions, and their means are over the cations. The mean bond length averages each kind of bond's median. The formation energy is from the elements' crystals and molecules, whose runs had their own cutoff and k-meshes, with no correction. The electrons' responses are plain r²SCAN's. The spectrum is of independent electrons on a finer mesh, with the empty bands raised by HSE06's shift. Tauc's line is fitted where α is 30,000 to 200,000 per cm, and no gap is given where it ends well below the cells' lowest transitions. The index is at 633 nm, from ε∞ in a finite field, with that spectrum's dispersion.", "check_against_measurements": {"summary": "Against measurements on dense films and bulk glasses of oxides and oxynitrides, this method's mean error, and its root-mean-square error in a change, were: density 1% low and 5% (45 cases); Young's modulus 18% low and 21% (29 cases); index 1% high and 3% (34 cases); dielectric constant κ 3% low and 37% (76 cases); Tauc gap 13% low and 23% (31 cases, and 1 with no value). Over amorphous materials of all sorts, they were 1% high and 2% for 50 bond lengths, and 1% high and 13% for 53 coordination numbers. No formation energy or thermal conductivity was compared.", "properties": {"density": {"bar": "met", "least_change_taken_as_resolved": "12%"}, "Young's modulus": {"bar": "missed, with an error in a change of 21% (23% among films), against a bar of 11% and 64% for predicting no change", "least_change_taken_as_resolved": "26%"}, "refractive index": {"bar": "missed, with an error in a change of 4.1% among films, against a bar of 3.5% and 19% for predicting no change", "least_change_taken_as_resolved": "7%"}, "dielectric constant κ": {"bar": "missed, with an error in a change of 37% (45% among films), against a bar of 15% and 90% for predicting no change", "least_change_taken_as_resolved": "57%"}, "Tauc gap": {"bar": "missed, with an error in a change of 23%, against a bar of 9% and 39% for predicting no change", "least_change_taken_as_resolved": "26%"}, "mean bond length": {"bar": "missed, with an error in a change of 2.7% among films, against a bar of 2% and 22% for predicting no change", "least_change_taken_as_resolved": "4%"}, "mean coordination number": {"bar": "missed, with an error in a change of 13% (15% among films), against a bar of 10% and 69% for predicting no change", "least_change_taken_as_resolved": "17%"}}}, "atoms_in_the_cell": {"Nb": 7, "O": 71, "Ta": 19, "Ti": 3}, "density_g_per_cm3": 6.422, "youngs_modulus_gpa": 87.181, "mean_coordination": 5.621, "mean_bond_length_angstrom": 1.945, "formation_energy_ev_per_atom": -3.015, "static_dielectric_constant": 19.803, "refractive_index": 2.145, "tauc_gap_ev": 4.485, "bulk_modulus_gpa": 52.69, "shear_modulus_gpa": 35.607, "electronic_dielectric_constant": 4.394, "hse06_gap_between_levels_at_gamma_ev": 4.418, "failures": [], "structure_from_the_learned_potential": {"cubic_cell_side_angstrom": 11.276, "positions_angstrom": {"Nb": [[10.497, 2.117, 4.24], [7.774, 4.089, 2.731], [2.366, 3.475, 2.648], [8.097, 6.823, 4.89], [7.874, 1.251, 6.662], [6.636, 0.227, 0.598], [4.539, 2.706, 11.258]], "O": [[2.191, 8.084, 4.551], [8.148, 8.454, 1.524], [9.415, 0.203, 6.778], [1.5, 0.147, 1.244], [8.937, 10.96, 4.258], [3.977, 2.468, 9.511], [0.419, 1.124, 5.289], [2.372, 1.658, 3.125], [11.104, 9.744, 5.772], [1.111, 2.366, 9.264], [8.999, 7.832, 6.381], [9.653, 3.366, 8.874], [1.369, 8.396, 7.946], [2.835, 2.712, 0.827], [9.838, 8.874, 8.616], [6.451, 4.898, 3.847], [2.733, 5.964, 10.995], [4.248, 0.098, 3.792], [0.031, 5.946, 4.392], [4.029, 4.269, 2.583], [10.761, 3.842, 6.353], [1.111, 4.708, 1.811], [3.204, 9.611, 2.327], [0.5, 7.742, 10.488], [4.747, 10.279, 8.321], [2.679, 4.365, 4.574], [6.34, 1.851, 11.044], [7.11, 2.353, 2.785], [10.043, 5.933, 8.033], [7.714, 3.046, 7.197], [6.482, 7.103, 5.652], [8.693, 5.215, 5.551], [10.489, 1.289, 2.638], [7.884, 4.663, 1.011], [6.39, 10.255, 10.425], [10.319, 10.066, 2.081], [8.584, 8.638, 4.101], [4.911, 1.461, 1.815], [4.268, 7.093, 1.562], [4.157, 6.601, 4.036], [4.902, 2.801, 4.524], [8.46, 0.05, 0.842], [7.23, 0.603, 8.404], [2.109, 3.868, 7.119], [7.547, 5.745, 7.87], [5.04, 4.437, 0.067], [6.677, 10.84, 2.494], [6.974, 8.152, 8.489], [1.633, 6.319, 6.421], [10.367, 6.229, 1.322], [4.349, 8.224, 10.43], [0.584, 3.537, 3.935], [2.199, 9.985, 9.919], [6.546, 0.84, 5.398], [0.205, 4.796, 10.542], [6.54, 6.699, 0.287], [4.196, 11.146, 0.272], [1.558, 7.242, 1.893], [8.437, 6.21, 2.989], [4.221, 7.671, 7.053], [2.555, 9.976, 6.176], [10.59, 1.949, 0.115], [8.896, 2.207, 5.123], [5.019, 6.035, 9.15], [2.476, 1.113, 7.184], [0.4, 10.915, 8.186], [7.406, 9.989, 6.653], [8.91, 6.926, 10.378], [4.963, 5.029, 6.393], [10.867, 10.433, 10.703], [9.601, 3.805, 3.117]], "Ta": [[2.483, 8.051, 6.455], [3.015, 7.811, 2.86], [1.105, 4.701, 5.697], [3.277, 0.247, 2.107], [5.674, 6.39, 7.468], [6.614, 10.09, 8.36], [8.816, 7.268, 8.524], [9.156, 4.358, 7.304], [0.331, 9.318, 9.326], [8.333, 6.677, 0.922], [9.25, 9.761, 5.751], [1.145, 11.131, 6.52], [4.684, 6.388, 11.136], [8.536, 10.006, 2.61], [4.634, 4.865, 4.458], [10.95, 0.259, 0.949], [0.948, 6.246, 0.239], [3.987, 9.952, 10.079], [5.675, 1.331, 3.793]], "Ti": [[10.868, 5.199, 2.881], [10.976, 3.125, 10.072], [2.542, 2.532, 8.235]]}}, "structure_relaxed_by_dft": {"cubic_cell_side_angstrom": 11.155, "positions_angstrom": {"Nb": [[10.303, 2.169, 4.331], [7.629, 4.069, 2.635], [2.271, 3.438, 2.627], [7.956, 6.724, 4.757], [7.711, 1.084, 6.804], [6.597, 0.228, 0.663], [4.598, 2.609, 11.085]], "O": [[2.176, 8.324, 4.404], [8.157, 8.396, 1.493], [9.358, 0.17, 6.817], [1.412, 0.271, 1.17], [8.874, 10.903, 4.334], [4.045, 2.596, 9.327], [0.378, 1.13, 5.222], [2.298, 1.644, 3.182], [11.07, 9.646, 5.747], [1.248, 2.277, 9.336], [8.92, 7.638, 6.273], [9.665, 3.006, 8.472], [1.386, 8.4, 7.815], [2.928, 2.467, 0.916], [9.732, 8.723, 8.39], [6.326, 5.048, 3.647], [2.733, 5.756, 10.896], [4.168, 0.11, 3.689], [11.122, 5.946, 4.284], [3.877, 4.34, 2.538], [10.631, 3.72, 6.049], [1.004, 4.579, 1.688], [3.206, 9.607, 1.978], [0.535, 7.64, 10.288], [4.735, 10.126, 8.31], [2.635, 4.197, 4.603], [6.406, 1.826, 10.905], [7.139, 2.293, 2.844], [9.906, 5.577, 7.775], [7.311, 2.866, 7.384], [6.378, 7.032, 5.578], [8.484, 5.089, 5.39], [10.327, 1.369, 2.689], [7.92, 4.579, 0.911], [6.336, 10.006, 10.476], [10.301, 9.997, 2.168], [8.515, 8.558, 4.103], [5.032, 1.428, 1.791], [4.293, 7.008, 1.614], [3.939, 6.594, 4.064], [4.918, 2.821, 4.394], [8.437, 0.082, 0.914], [7.272, 0.426, 8.581], [1.917, 4.059, 7.221], [7.452, 5.52, 7.714], [5.07, 4.329, 0.214], [6.644, 10.721, 2.557], [6.905, 7.882, 8.373], [1.599, 6.389, 6.188], [10.302, 6.207, 1.217], [4.26, 8.097, 10.381], [0.538, 3.528, 3.838], [2.12, 9.887, 9.869], [6.411, 0.77, 5.473], [0.128, 4.741, 10.269], [6.51, 6.638, 0.251], [4.156, 0.136, 0.096], [1.56, 7.154, 1.81], [8.465, 6.119, 2.879], [4.18, 7.591, 7.007], [2.682, 10.02, 6.188], [10.352, 2.003, 0.081], [8.748, 2.362, 5.52], [4.954, 5.885, 9.094], [2.44, 1.328, 7.02], [0.443, 10.904, 8.155], [7.357, 9.881, 6.701], [8.89, 6.801, 10.162], [4.874, 4.936, 6.316], [10.647, 10.308, 10.609], [9.402, 3.777, 3.209]], "Ta": [[2.485, 8.07, 6.323], [2.963, 7.864, 2.745], [1.054, 4.703, 5.614], [3.219, 0.41, 1.983], [5.592, 6.291, 7.414], [6.583, 9.813, 8.45], [8.802, 6.983, 8.269], [8.856, 3.994, 7.017], [0.271, 9.252, 9.216], [8.302, 6.628, 0.815], [9.215, 9.637, 5.792], [1.199, 11.089, 6.486], [4.633, 6.272, 11.062], [8.511, 9.908, 2.654], [4.534, 4.87, 4.385], [10.738, 0.33, 0.954], [0.921, 6.119, 0.154], [3.9, 9.845, 10.029], [5.657, 1.258, 3.809]], "Ti": [[10.642, 5.164, 2.815], [10.847, 3.032, 9.837], [2.53, 2.666, 8.171]]}}, "run_times": ["melt and quench on the learned potential PET-MAD-S 1.6 (with VASP's single points, to correct its pressure), 6 runs (100 to 103 atoms): 7,268 to 9,675 s each on 4 vCPUs (AMD EPYC).", "r²SCAN+rVV10 relaxation in VASP, 6 runs (100 to 103 atoms): 613 to 3,112 s each on 16 vCPUs (AMD EPYC, Intel Xeon).", "r²SCAN response to a field in VASP, 4 runs (100 to 103 atoms): 1,430 to 3,523 s each on 16 vCPUs (AMD EPYC, Intel Xeon).", "r²SCAN+rVV10 force constants in VASP, 4 runs (100 to 103 atoms): 705 to 919 s each on 16 vCPUs (AMD EPYC).", "r²SCAN+rVV10 elastic constants in VASP, 6 runs (100 to 103 atoms): 1,039 to 1,982 s each on 16 vCPUs (AMD EPYC, Intel Xeon).", "HSE06 levels in VASP, 4 runs (100 to 103 atoms): 258 to 398 s each on 16 vCPUs (AMD EPYC, Intel Xeon).", "r²SCAN optical spectrum in VASP, 4 runs (100 to 103 atoms): 748 to 1,595 s each on 16 vCPUs (AMD EPYC).", "r²SCAN response to a field in VASP (again, by damped steps, as the Born charges had missed their sum rule) (103 atoms): 4,583 s on 16 vCPUs (AMD EPYC)."]}